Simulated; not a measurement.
{"formula": "Ni2ScSbO6", "space_group": "R3", "property": "surface energy and band edges", "of": {"face": "(1 1 -2 3)", "terminations": ["Sb, with O at 0.70 Å beneath it as cut", "Ni, with O at 0.75 Å beneath it as cut"]}, "method": {"name": "r²SCAN+U (U = 2.4 eV on Ni) on a slab, with HSE06 for the band edges that are marked so", "program": "dft"}, "notes": ["The slab's two sides differ, so its energy and stress are their means, and any pair of numbers is in the order of the terminations.", "With a U, the d or f electrons at a face may have several states, and no other was sought.", "The slab is bare and stoichiometric. A learned potential (PET-OMat) chose its cut and starting positions, from which r²SCAN+U relaxed it, with its middle held.", "The values leave out spin–orbit coupling.", "The remaining notes are on the crystal's structure and ground state.", "In our tests on oxides of divalent Mn or Ni, the gap in r²SCAN with a U was mostly too narrow, by up to 1.8 eV.", "r²SCAN+U can choose the wrong magnetic order, or give one to a crystal that really has none."], "caution": "Some of these results are doubtful; see the notes after them.", "values": {"mean_surface_energy_J_per_m2": null, "ionisation_energy_eV": null, "electron_affinity_eV": null}, "structure": {"cell": {"a": 5.174, "c": 14.066}, "sites": [["Ni", "3a", 0, 0, 0], ["Ni", "3a", 0, 0, 0.4951], ["Sc", "3a", 0, 0, 0.2033], ["Sb", "3a", 0, 0, 0.6967], ["O", "9b", 0.0298, 0.3472, 0.7642], ["O", "9b", 0.0375, 0.6667, 0.269]], "relaxed_in": "r²SCAN+U (U = 2.4 eV on Ni)", "starting_structure": "a calculated one from the Materials Project", "slab": {"atoms": 80, "thickness_A": 18.1, "surface_cell": {"a": 5.56, "b": 8.96, "gamma": 74.4}}}, "ground_state": {"method": "r²SCAN+U", "program": "dft", "energy_above_hull_meV_per_atom": 0, "magnetic_order": "ferrimagnetic"}, "notes_on_the_results": {"notes": ["The slab, or the cell that it's set against, may not have kept the crystal's state of spins and orbitals, since the slab has under a quarter of that cell's gap. So its figures are unreliable, and none is given as a value.", "The cut breaks 10.4 Ni–O (2.04 to 2.15 Å), 6.3 Sb–O (1.97 to 2.03 Å) and 4.2 Sc–O (2.05 to 2.19 Å) bonds per nm², for the two new faces together.", "The remaining notes are on the crystal's structure and ground state.", "Its opposed Ni moments are equal, as in an antiferromagnet, and it counts as ferrimagnetic only because no symmetry relates their sites."], "on_the_method": {"known_error": "None applies, since it gives no value."}}, "run_times": {"this_property": ["The learned potential PET-OMat, first guess at the structure, which DFT may not use (10 atoms): 11 s on 4 vCPUs (AMD EPYC).", "The learned potential PET-OMat, screening and relaxations of candidate slabs, 6 runs (at most 96 atoms): from 53 s (1 face) to 3.8 min (14 faces) on 16 vCPUs, summing to 11 min.", "r²SCAN+U single point, 21 runs (spin-polarised): from 16 s (20 atoms, 63 k-points) to 37 min (100 atoms, 64 k-points, cell with vacuum) on 16 vCPUs (AMD EPYC), summing to 1.8 h.", "r²SCAN+U single point, 2 runs (spin-polarised, cell with vacuum): 8.8 min (80 atoms, 70 k-points) and 17 min (100 atoms, 77 k-points) on 32 vCPUs (AMD EPYC).", "r²SCAN+U single point, 4 runs (10 atoms, spin-polarised): from 18 s (96 k-points) to 26 s (112 k-points) on 4 vCPUs (AMD EPYC), summing to 91 s.", "r²SCAN+U single point, 3 runs (spin-polarised): from 53 s (10 atoms, 2,030 k-points) to 15 min (50 atoms, 70 k-points, cell with vacuum) on 16 vCPUs, summing to 17 min.", "r²SCAN+U single point, 2 runs (spin-polarised): 24 s (10 atoms, 120 k-points) and 4.5 min (40 atoms, 12 k-points, cell with vacuum) on 4 vCPUs (Intel Xeon).", "r²SCAN+U relaxation in a fixed cell (40 atoms, 9 k-points, spin-polarised, cell with vacuum, 6 steps): 6 s on one H100 GPU.", "r²SCAN+U relaxation in a fixed cell, 2 runs (50 atoms, spin-polarised, cell with vacuum): 65 s (6 k-points, 6 steps) and 3.2 min (35 k-points, 5 steps) on 16 vCPUs (AMD EPYC).", "r²SCAN+U relaxation in a fixed cell, 2 runs (spin-polarised, cell with vacuum, 6 steps): 69 s (60 atoms, 9 k-points) and 10 min (80 atoms, 35 k-points) on 16 vCPUs (AMD EPYC).", "r²SCAN+U single point with band energies (60 atoms, 12 k-points, bands at 29 k-points, spin-polarised, cell with vacuum): 2.9 min on 16 vCPUs (AMD EPYC).", "r²SCAN+U single point with band energies (10 atoms, 4×4×4 k-mesh, bands at 1 k-point, spin-polarised): 9 s on 4 vCPUs (AMD EPYC).", "HSE06 single point with band energies (10 atoms, 4×4×4 k-mesh, bands at 1 k-point, spin-polarised): 25 s on 16 vCPUs (AMD EPYC).", "HSE06 single point, 2 runs (spin-polarised, cell with vacuum): 2.8 min (40 atoms, 6 k-points) and 9.3 min (50 atoms, 12 k-points) on 16 vCPUs (AMD EPYC).", "Together these used 59 vCPU-hours and 6 s of an H100.", "These runs were for 7 cuts of its faces together."]}}